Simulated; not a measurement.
{"formula": "C10H12MnN2O8S2", "space_group": "P2_1/c", "property": "band gap", "method": {"name": "HSE06, without phonons or spin–orbit coupling", "program": "dft", "known_error": "In our tests on eight chalcogenides of divalent manganese, HSE06 missed the measured gap by 0.3 eV on average, and was about 1 eV too narrow in the one oxide."}, "notes": ["The least direct gap is taken within one spin.", "HSE06's band edges were sought on its k-mesh, at points where the ground state's bands lie at or near their edges, and where its own levels pointed to a narrower gap. So a place that symmetry doesn't fix is usually taken from those bands, and is only rough.", "Excitations within a partly filled d shell can absorb light far below this gap.", "Coordinates of k are in the reciprocal axes of the conventional cell.", "The remaining notes are on the crystal's structure and ground state.", "r²SCAN+rVV10 can choose the wrong magnetic order, or give one to a crystal that really has none."], "caution": "The crystal's structure or ground state is in some doubt; see the notes after the results.", "structure": {"cell": {"a": 7.616, "b": 12.979, "c": 6.978, "beta": 94.98}, "sites": [["N", "4e", 0.2023, 0.1174, 0.1149], ["H", "4e", 0.0265, 0.2371, 0.0609], ["H", "4e", 0.1158, 0.6627, 0.7231], ["H", "4e", 0.1438, 0.5696, 0.8628], ["H", "4e", 0.2467, 0.1245, 0.6334], ["H", "4e", 0.397, 0.0088, 0.179], ["H", "4e", 0.4403, 0.675, 0.7656], ["Mn", "2a", 0, 0, 0], ["C", "4e", 0.1624, 0.2181, 0.1047], ["C", "4e", 0.2858, 0.2046, 0.6454], ["C", "4e", 0.3685, 0.0906, 0.1703], ["C", "4e", 0.4583, 0.2323, 0.7012], ["C", "4e", 0.5008, 0.6635, 0.2848], ["O", "4e", 0.0698, 0.5944, 0.7501], ["O", "4e", 0.1888, 0.7157, 0.1442], ["O", "4e", 0.2173, 0.5786, 0.3849], ["O", "4e", 0.297, 0.5465, 0.0601], ["S", "4e", 0.2832, 0.6232, 0.2112]], "relaxed_in": "r²SCAN+rVV10", "starting_structure": "a measured one from the Crystallography Open Database"}, "values": {"band_gap_eV": 3.81, "gap_type": "between opposite spins", "valence_top_at": "Γ", "conduction_bottom_at": "Γ", "least_direct_gap_eV": 3.91, "least_direct_gap_at": "near k = (0.16, 0, −0.43)"}, "ground_state": {"method": "r²SCAN+rVV10", "program": "dft", "energy_above_hull_meV_per_atom": 204, "band_gap_eV": 2.09, "magnetic_order": "ferromagnetic", "kind_of_order_is_decided_in_this_method": false}, "notes_on_the_results": {"notes": ["The valence top is in the majority spin, and the conduction bottom in the other.", "The remaining notes are on the crystal's structure and ground state.", "Its volume ends 6% smaller than in the measured structure from which it began. The calculation leaves out thermal and zero-point expansion.", "The magnetic order is undecided, since the lowest states are too close to rank with confidence."]}, "run_times": {"this_property": ["HSE06 single point with band energies (70 atoms, 12 k-points, bands at 7 k-points, spin-polarised): 61 s on 32 vCPUs (AMD EPYC)."]}}